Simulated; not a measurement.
{"subject": "Diffusion of one Al adatom on monolayer WSe₂ under 1.5% of biaxial tension", "series": ["Adatoms on monolayer WSe₂ under 1.5% of biaxial tension, in which the adatom changes", "Al adatoms on monolayer WSe₂, under strain, in which the biaxial strain changes"], "substrate": "The cell has W₁₆Se₃₂ and one adatom, in 13.40 × 13.40 Å at 60°, and is 18.8 Å high. The sheet is free-standing, with no atom held, and its unstrained r²SCAN+rVV10 lattice constant is 3.299 Å. The clean slab was relaxed in each semilocal method, also from one random shake, which found nothing lower by over 0.02 eV.", "method": {"r²SCAN+rVV10": "Plane-wave PAW in the DFT code, with a cutoff of 450 eV (the middle of a smooth one), 2 × 2 k-points centred on Γ, Gaussian smearing of 0.01 eV extrapolated to zero, and a dipole correction. Spin is collinear, with a free moment. Each site and saddle is converged to 0.03 eV/Å on DFT's own forces, and each saddle's DFT curvature along its path is negative or nearly zero, unless a doubt says otherwise. Forces had an SCF tolerance of 1e-6 eV an atom, which is looser than the default. Each energy had the default, and the program's search for lower electronic states.", "rev-vdW-DF2": "Converged in the same way at its own lattice constant (+0.2%), with a cutoff of 420 eV. Its points began at r²SCAN+rVV10's, and it had no search of its own for other sites or paths.", "PBEsol": "Converged in the same way at its own lattice constant (-0.9%), with a cutoff of 420 eV. Its points began at r²SCAN+rVV10's, and it had no search of its own for other sites or paths.", "HSE06+D3(BJ)": "Single points on r²SCAN+rVV10's structures, at 420 eV, with the search for lower electronic states. D3 has its published weights, under which its coefficients can jump along a path, so the barriers are HSE06's without it. Only each route's highest saddle was repeated.", "search": "The learned potential PET-MAD-S v1.6.0, corrected to this case's 30 r²SCAN+rVV10 points, proposed the structures. From 7 unlike places it found 1 site and traced 1 path between sites. Exchange with the surface's atoms isn't covered. Every energy here is DFT's, but which sites a saddle joins, and the stability of each point in other directions, rest on that corrected potential.", "left_out": "The energies have no zero-point or thermal part, and no spin–orbit coupling. The cell is neutral, and the surface has no defects but those named."}, "known_errors": ["Against 87 measured barriers on flat faces, mostly of metals, r²SCAN+rVV10's median error is 26% (0.08 eV), more often too high than too low, which misses our mark of 20%. Between cases that share an adatom or a substrate and differ by over 0.1 eV, it has the right order in 169 of 186 pairs, with a mean error of 47% of the mean difference. The measurements have errors too, and those of different laboratories sometimes differ severalfold. Only 9 of them aren't on metals (Ge(001), Si(001), TiO2(110), graphene), and there the median error is 31% (0.09 eV), or 26% in PBEsol.", "Against 26 measured adsorption energies of metal atoms, nearly all on metals, r²SCAN+rVV10's median error is 26% (0.53 eV; always guessing the measured median gives 15%), and it binds too strongly in 21. That misses our mark of 10%.", "A harder search from other starts, begun on another potential, was made for 10 random cases of this sort. It changed 1 of 8 barriers by over 0.03 eV (+0.03 eV), and 1 more had a value in only one of the searches. Rearranged structures are only met by chance, and it met one over 0.1 eV below the usual search's lowest in none of those cases. In one its lowest site was 0.4 eV (15%) higher.", "In 5 random cases on sheets, a wider cell changed barriers by a mean of 0.01 eV (2% of their mean size) and at most 0.02 eV, and adsorption energies by a mean of 0.03 eV (1% of their mean size) and at most 0.08 eV. In 1 case the larger cell gave no barrier."], "meanings": "An adsorption energy is from the clean slab and the free atom, and is negative where the atom binds. A barrier for hopping is the highest saddle on the lowest route that was found from the adatom's lowest site to a copy of it, less that site's energy. A structure counts as rearranged, and not as a site, if an atom of the slab has left its place, or if the adatom lies over 2 Å below where it would touch the slab from above (by covalent radii).", "doubts": ["Some of these results are doubtful; see the notes after them."], "energies_eV": {"barrier for hopping, in the easiest direction": {"r²SCAN+rVV10": 0.23, "rev-vdW-DF2": 0.175, "PBEsol": 0.236, "HSE06": 0.227}, "adsorption energy": {"r²SCAN+rVV10": -1.08, "rev-vdW-DF2": -1.083, "PBEsol": -1.249, "HSE06+D3(BJ)": -1.251}}, "agreement_between_methods": ["The barrier for hopping spans 0.061 eV among these 4 methods, or 28% of their mean size.", "The adsorption energy spans 0.171 eV among these 4 methods, or 15% of their mean size.", "They agree on the sign of each energy that more than one of them gives."], "rates_per_second": {"about": "At 25, 100, 250 and 400 °C, for crossing one copy of that saddle from the site that its barrier counts from, by transition-state theory with no tunnelling or recrossing. Every method takes r²SCAN+rVV10's prefactors, which treat the adatom alone, on a held slab, as a quantum harmonic oscillator. The prefactors haven't been checked against measurements, and an error of 0.1 eV in a barrier changes a rate 49-fold at 25 °C and 5.6-fold at 400 °C.", "hopping, in the easiest direction": {"prefactor": "1.3e13, 1.2e13, 1.2e13, 1.2e13 (from vibrations of 4.2, 4.3 and 5.6 THz at the site, and 1.8 and 4.6 THz across the saddle)", "r²SCAN+rVV10": "1.6e9, 9.7e9, 7.4e10, 2.3e11", "rev-vdW-DF2": "1.4e10, 5.4e10, 2.5e11, 5.9e11", "PBEsol": "1.3e9, 8.1e9, 6.5e10, 2.1e11", "HSE06": "1.8e9, 1.1e10, 7.9e10, 2.4e11", "fastest_over_slowest": "11, 6.7, 3.9, 2.9"}}, "routes_in_r²SCAN+rVV10": {"barrier for hopping, in the easiest direction": "Routes of this height span the whole plane. On the corrected potential one of them has 1 move, of 3.4 Å, and advances by (3.4, 0.0) Å."}, "sites_and_saddles_in_r²SCAN+rVV10": {"lowest site": {"place": "the site above W", "nearest_neighbours_A": "3 Se at 2.69, 1 W at 3.41", "height_over_the_clean_slab's_outermost_atom_A": 1.81, "most_displaced_atom_of_the_slab": "Se, by 0.06 Å", "adatom's_Bader_charge_e": 0.89, "adatom's_Hirshfeld_moment_muB": 0.0, "cell's_moment_muB": 1.0, "atoms_around_the_adatom_A": "Al 0.00 0.00 0.00; Se 0.00 -2.00 -1.81; Se -1.73 1.00 -1.81; Se 1.73 1.00 -1.81; W 0.00 0.00 -3.41; Se -3.37 -1.95 -1.80; Se 0.00 3.90 -1.80; Se 3.38 -1.95 -1.80"}, "saddle of the hop": {"energy_over_the_lowest_site_eV": 0.23, "place": "0.2 Å from a hexagon's centre", "nearest_neighbours_A": "1 Se at 2.76, 1 Se at 2.94, 1 Se at 2.96", "height_over_the_clean_slab's_outermost_atom_A": 2.17, "most_displaced_atom_of_the_slab": "Se, by 0.04 Å", "adatom's_Bader_charge_e": 0.62, "adatom's_Hirshfeld_moment_muB": 0.29, "cell's_moment_muB": 1.0, "highest_filled_and_lowest_empty_level_at_the_sampled_k_points_from_the_vacuum_eV": {"r²SCAN+rVV10": [-3.68, -3.55], "HSE06+D3(BJ)": [-3.65, -3.36]}, "adatom's_rough_share_of_the_motion_along_the_path": 0.92, "atoms_around_the_adatom_A": "Al 0.00 0.00 0.00; Se -0.02 1.70 -2.17; Se 1.64 -1.17 -2.14; Se -1.67 -1.17 -2.14; W 1.67 0.74 -3.81; W -1.70 0.74 -3.81"}}, "clean_surface": {"band_edges_on_a_Γ_centred_3x3_mesh_from_the_vacuum_eV": {"r²SCAN+rVV10": [-5.41, -3.9], "HSE06+D3(BJ)": [-5.54, -3.71]}, "the_same_at_the_k_points_of_the_adatom's_runs,_which_can_miss_the_edges": {"r²SCAN+rVV10": [-5.55, -3.66], "HSE06+D3(BJ)": [-5.73, -3.45]}}, "free_atom": {"moment_muB": {"r²SCAN+rVV10": 1.0, "rev-vdW-DF2": 1.0, "PBEsol": 1.0, "HSE06+D3(BJ)": 1.0}}, "notes_on_the_results": {"doubts": ["In r²SCAN+rVV10 the lowest site has partly filled or nearly touching levels, so the energy and moment there may depend on the cell and the k-mesh, and no polaron was sought.", "For the lowest site, the program warned in rev-vdW-DF2 that it couldn't confirm the electronic state as the lowest.", "For the lowest site, the program warned in HSE06+D3(BJ) of excitonic instability.", "For the lowest site, the program warned in HSE06+D3(BJ) that the state's uneven filling of the k-points may be an artefact of exact exchange.", "In HSE06+D3(BJ) the lowest site has partly filled or nearly touching levels, so the energy and moment there may depend on the cell and the k-mesh, and no polaron was sought."]}, "run_times": ["r²SCAN+rVV10 scan of a sheet's lattice constant in the DFT code (3 atoms): 15 s on 8 vCPUs (AMD EPYC).", "r²SCAN+rVV10 relaxation of a clean slab (48 atoms): 191 s on 16 vCPUs (AMD EPYC).", "search for sites and paths on the learned potential PET-MAD-S v1.6.0 (49 atoms): 58 s on 8 vCPUs (AMD EPYC).", "r²SCAN+rVV10 single points that steer the search in the DFT code, 5 runs (49 atoms): 57 to 457 s each on 16 vCPUs (AMD EPYC).", "search for sites and paths on the learned potential PET-MAD-S v1.6.0, corrected to the DFT points so far, 6 runs (49 atoms): 39 to 110 s each on 8 vCPUs (AMD EPYC, Intel Xeon).", "r²SCAN+rVV10 points that settle a minimum, and its search for lower states, in the DFT code (49 atoms): 549 s on 16 vCPUs (AMD EPYC).", "r²SCAN+rVV10 points that settle a saddle, and its search for lower states, in the DFT code (49 atoms): 627 s on 16 vCPUs (AMD EPYC).", "r²SCAN+rVV10 single point of a clean slab, with the search for lower states, in the DFT code (48 atoms): 185 s on 16 vCPUs (AMD EPYC).", "r²SCAN+rVV10 states of a free atom in the DFT code (1 atoms): 222 s on 8 vCPUs (AMD EPYC).", "r²SCAN+rVV10 single point of a clean slab, for its band edges, in the DFT code (48 atoms): 9 s on one H200.", "r²SCAN+rVV10 single points for the adatom's vibrations in the DFT code, 2 runs (49 atoms): 130 to 184 s each on 16 vCPUs (AMD EPYC).", "rev-vdW-DF2 scan of a sheet's lattice constant in the DFT code (3 atoms): 22 s on 8 vCPUs (AMD EPYC).", "rev-vdW-DF2 relaxation of a clean slab, 2 runs (48 atoms): 12 to 68 s each on 16 vCPUs (AMD EPYC).", "rev-vdW-DF2 single point of a clean slab, with the search for lower states, in the DFT code (48 atoms): 46 s on 16 vCPUs (AMD EPYC).", "rev-vdW-DF2 states of a free atom in the DFT code (1 atoms): 147 s on 8 vCPUs (AMD EPYC).", "rev-vdW-DF2 points that settle a minimum, and its search for lower states, in the DFT code (49 atoms): 490 s on 16 vCPUs (AMD EPYC).", "rev-vdW-DF2 points that settle a saddle, and its search for lower states, in the DFT code (49 atoms): 1,311 s on 16 vCPUs (AMD EPYC).", "PBEsol scan of a sheet's lattice constant in the DFT code (3 atoms): 18 s on 8 vCPUs (AMD EPYC).", "PBEsol relaxation of a clean slab, 2 runs (48 atoms): 9 to 96 s each on 16 vCPUs (AMD EPYC).", "PBEsol single point of a clean slab, with the search for lower states, in the DFT code (48 atoms): 49 s on 16 vCPUs (AMD EPYC).", "PBEsol states of a free atom in the DFT code (1 atoms): 65 s on 8 vCPUs (AMD EPYC).", "PBEsol points that settle a minimum, and its search for lower states, in the DFT code (49 atoms): 223 s on 16 vCPUs (AMD EPYC).", "PBEsol points that settle a saddle, and its search for lower states, in the DFT code (49 atoms): 1,263 s on 16 vCPUs (AMD EPYC).", "HSE06+D3(BJ) single point of a clean slab, with the search for lower states, in the DFT code (48 atoms): 47 s on one H200.", "HSE06+D3(BJ) states of a free atom in the DFT code (1 atoms): 56 s on 8 vCPUs (AMD EPYC).", "HSE06+D3(BJ) single point of a clean slab, for its band edges, in the DFT code (48 atoms): 10 s on one H200.", "HSE06+D3(BJ) single points, with the search for lower states, in the DFT code (49 atoms): 99 s on one H200."]}